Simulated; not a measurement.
{"formula": "VF3·3H2O", "space_group": "R3m", "property": "lattice thermal conductivity", "of": {"temperature_K": 300}, "method": {"name": "the phonons' Boltzmann equation with three-phonon, four-phonon and isotope scattering but none by spins, and wave-like tunnelling between branches, on forces from r²SCAN+U+rVV10", "program": "The DFT code, phono3py 4.13 and FourPhonon 1.3, with our own scripts for the force constants", "known_error": "In our tests near 300 K, some in PBEsol, crystals that were too anharmonic for this method or had imaginary modes came out at 0.3 to 4 times the measured value."}, "notes": ["The crystal is taken as perfectly ordered, and any mixing of its elements on one kind of site, as in a solid solution, would usually lower the conductivity, and greatly if their masses differ widely.", "The forces are those of the antiferromagnetic state that was calculated, at 0 K. Heat that the spins carry is left out, and so is their scattering of phonons. That scattering would lower the lattice's part, above all where the spins are disordered. In our test at 300 K, MnF₂, MnO and MnTe, and NiO and Fe₂O₃ with a U, came out at 0.7 to 1.4 times their measured conductivities, but Cr₂O₃ at 3.4 times.", "Wavevectors q are in the reciprocal axes of the conventional cell.", "The remaining notes are on the crystal's structure and ground state.", "In our tests on oxides, the gap in r²SCAN with a U missed measured ones by 0.5 eV on average, and was about as often too wide as too narrow.", "r²SCAN+U+rVV10 can choose the wrong magnetic order, or give one to a crystal that really has none."], "caution": "Some of these results are doubtful; see the notes after them.", "structure": {"cell": {"a": 7.259, "c": 7.666}, "sites": [["V", "3a", 0, 0, 0], ["O", "9b", 0.1308, 0.8692, 0.1509], ["H", "18c", 0.0618, 0.3476, 0.1691], ["F", "9b", 0.2053, 0.7947, 0.5272]], "relaxed_in": "r²SCAN+U+rVV10 (U = 1 eV on V)", "starting_structure": "a calculated one from the Materials Project"}, "values": {"conductivity_W_per_m_K": null}, "ground_state": {"method": "r²SCAN+U+rVV10", "program": "dft", "energy_above_hull_meV_per_atom": 0, "magnetic_order": "antiferromagnetic", "kind_of_order_is_decided_in_this_method": false}, "notes_on_the_results": {"notes": ["The conductivity isn't settled, since the calculation gives its phonons a mean width of 13.7% of their frequencies, which is too wide for the method, whose limit is 8%. That width may be the method's error, since the crystal has stiff bonds, with phonons up to 3472 cm⁻¹, and where such bonds swing, as in a molecular ion, this method can overstate four-phonon scattering. Without four-phonon scattering, whose calculated rates are unsure once they are so high, the mean width would be 3.6%. The fitted force constants give no imaginary phonon.", "Much of the heat would pass by tunnelling between modes, which this method overestimates in a crystal of weakly bound layers, chains or molecules. The solution itself came to 1.99 W/(m K), as a mean over directions. That and the figures below may be far off, and count as no values. In our tests, crystals that were too anharmonic mostly came out at 0.4 to 0.9 times their measured conductivities, but CuI at 4 times. The force constants were fitted to the forces in 54 randomly displaced supercells, with Born charges found by perturbation theory with PBEsol+U, on the crystal as relaxed in that, with a U of 2.4 eV on V.", "By direction, the solution came to 2.47 W/(m K) in the plane of a and b, and 1.02 along c. The lowest isn't settled, since much of it is tunnelling between modes, which this method overestimates across weakly bound layers or chains. The middle principal value, 2.47, may be too high, since 39% of it is tunnelling between modes, which this method overestimates across weakly bound chains or molecules.", "The heat capacity is 2.50 MJ/(m³ K). In displacements as large as classical thermal motion's, the cubic forces are 22% of the harmonic ones. The strongest bonds set that figure, which says little of a loosely held atom. Over all the modes, most of which carry little heat, the phonons' widths are on average 13.7% of their frequencies, and would be 3.6% without four-phonon scattering. Four-phonon collisions make 45% of the scattering of those that carry the heat.", "Half of the heat is carried by phonons below 58 cm⁻¹, and nine tenths below 257, in a spectrum that reaches 3472 and whose widest gap runs from 1685 to 3239. Half is carried by free paths of over 6.1 nm, in modes that hold 1.1% of the heat capacity. Half is carried by phonons that are faster than 2.5 km/s, and half by those that live longer than 2.0 ps. These medians follow whichever modes still carry the heat, so more scattering can raise them.", "By frequency, in steps of 50 cm⁻¹ from zero, the shares of the heat are 42, 28, 9, 5, 5, 6 and 3%, with 2% above 350. By branch, counted from the lowest at each wavevector, the first 6 carry 17, 26, 27, 2, 3 and 5%, and the other 33 together 20%.", "These are the 8 modes with the largest shares of the heat on this mesh of 735 wavevectors, each with its number of equivalent wavevectors, its frequency, speed and lifetime, and their joint share: branch 3 at q = (1/7, 0, 0), ×6, 47 cm⁻¹, 6.1 km/s, 6.5 ps, 9.1%; branch 2 at q = (1/7, 0, 0), ×6, 20 cm⁻¹, 2.9 km/s, 19 ps, 6.2%; branch 1 at q = (1/7, 0, 0), ×6, 19 cm⁻¹, 2.5 km/s, 14 ps, 3.5%; branch 3 at q = (0, 1/7, 1/5), ×6, 52 cm⁻¹, 4.8 km/s, 3.2 ps, 2.8%; branch 2 at q = (1/7, 1/7, 1/5), ×12, 44 cm⁻¹, 3.3 km/s, 3.9 ps, 2.5%; branch 3 at q = (1/7, 0, 1/5), ×6, 60 cm⁻¹, 5.3 km/s, 2.4 ps, 2.5%; branch 3 at q = (1/7, 1/7, 0), ×6, 77 cm⁻¹, 5.2 km/s, 3.0 ps, 2.5%; branch 2 at q = (0, 1/7, 1/5), ×6, 36 cm⁻¹, 2.9 km/s, 6.5 ps, 2.0%. The modes nearest Γ also stand for the longer waves that the mesh misses, so their shares, and those of the lowest frequencies, depend on the mesh. The four-phonon rates are sampled at random, so the lifetime and share of a mode that is scattered mostly that way can be far off.", "It would be 66% higher without four-phonon scattering, the same with one isotope of each element, and the same by relaxation times, which treat every collision as resisting the flow. Tunnelling between modes gives 37% of it, or 0.73 W/(m K), which is left out of the shares of the heat above. Our own correction for the longest sound waves, which phono3py's mesh samples poorly, gives 9% of the conductivity. In grains of 100 nm, whose walls scatter every phonon, it is 1.83 W/(m K), or 92% as much. That includes 0.73 W/(m K) of tunnelling, which was calculated again with the walls' scattering added to the modes' widths. Of the heat in those grains, tunnelling aside, half is carried below 65 cm⁻¹ and nine tenths below 265, and the lowest three branches carry 66%. Tunnelling isn't calculated again for the mean values without four-phonon scattering and with one isotope of each element, but is held at 0.73 W/(m K).", "By the fitted force constants, the lowest optical mode at Γ is 70 cm⁻¹, moving the atoms mostly perpendicular to c, with 51% of its kinetic energy on F and 44% on O; and the lowest mode of the waves that double the cell, at q = (1/2, 0, 1/2), is 45 cm⁻¹, moving the atoms mostly perpendicular to c, with 34% of its kinetic energy on F, 32% on V and 31% on O. A mode can be low because its atoms are heavy, so these shares needn't show which atom is held most loosely.", "At 300 K its phonons are strongly damped. Heat then also shifts their frequencies, which is left out, and can change the value by a third or more. The widths and the four-phonon share may be too high, and the conductivity too low, since the crystal has stiff bonds, with phonons up to 3472 cm⁻¹, and where such bonds swing, as in a molecular ion, this method can overstate four-phonon scattering. Hydrogen's zero-point motion is large, and its effect on the force constants is left out. In our test, r²SCAN gave LiH 1.5 times its measured conductivity, and NaH 3 times a pressed pellet's.", "A separate calculation of its harmonic spectrum, by frozen waves, found no imaginary mode at its own wavevectors.", "The remaining notes are on the crystal's structure and ground state.", "The magnetic order is undecided, since the lowest states are too close to rank with confidence.", "The gap depends on the order: in r²SCAN+U+rVV10 and on the same k-points, another state, with a net moment of 2.0 μB per formula unit, has a gap that is 0.16 eV narrower."]}, "run_times": {"this_property": ["Drawing of randomly displaced supercells: 3 s on 4 vCPUs (Intel Xeon).", "r²SCAN+U+rVV10 single point, 58 runs (spin-polarised): from 11 s (104 atoms, 4 k-points) to 74 s (130 atoms, 4 k-points) on 16 vCPUs, summing to 32 min.", "PBEsol+U single point, 2 runs (26 atoms, 50 k-points, spin-polarised): 9 to 19 s each on 4 vCPUs (Intel Xeon).", "PBEsol+U search for the lowest filling of the orbitals (26 atoms, 16 k-points, spin-polarised, light settings): 43 s on 4 vCPUs (Intel Xeon).", "PBEsol+U relaxation, 3 runs (26 atoms, spin-polarised): from 6 s (162 k-points, 2 steps) to 25 s (50 k-points, 14 steps) on 16 vCPUs, summing to 39 s.", "PBEsol+U single point with band energies, 2 runs (26 atoms, 162 k-points, spin-polarised): 17 s (bands at 33 k-points) and 20 s (bands at 11 k-points) on 16 vCPUs (Intel Xeon).", "PBEsol+U DFPT permittivity and Born charges with their ground state (26 atoms, 4×4×4 k-mesh, further k-points of its own for the field's response, spin-polarised): 17 s on 16 vCPUs (Intel Xeon).", "phono3py and FourPhonon, phonon Boltzmann transport with three-phonon scattering and randomly sampled four-phonon processes, after a fit of force constants to given forces (13 atoms, 735 three-phonon q-points): 4.0 min on 16 vCPUs (Intel Xeon).", "Together these used 10 vCPU-hours."]}}